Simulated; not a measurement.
{"formula": "ZnPuF6·3H2O", "space_group": "C2/c", "property": "refractive index and optical absorption", "method": {"name": "r²SCAN by independent particles, moved to HSE06's gap, without excitons, local fields, phonons or spin–orbit coupling", "program": "dft", "known_error": "We have no test on magnets, and in our tests on 54 other crystals with direct gaps over 1.2 eV, it missed the refractive index measured below the gap by 3% on average."}, "notes": ["Spin–orbit coupling, which is left out, splits a partly filled f shell, and may change the gap and this spectrum markedly.", "The onsets share the error of HSE06's gap. We have no test on such magnets, and in our tests on four magnetic dioxides of actinides HSE06 missed the measured gap by 0.3 eV on average.", "Coordinates of k are in the reciprocal axes of the conventional cell.", "The remaining notes are on the crystal's structure and ground state.", "A partly filled 5f shell has several states in r²SCAN, and a calculation can end in one that is up to 0.1 eV per atom above the lowest, with another gap and another ranking of the magnetic orders.", "r²SCAN puts the filled 5f levels of plutonium too high and the empty ones too low, so the real gap may be much wider than r²SCAN's, as it was by 1.5 to 2 eV in our tests of three dioxides.", "r²SCAN can choose the wrong magnetic order, or give one to a crystal that really has none."], "caution": "Some of these results are doubtful; see the notes after them.", "structure": {"cell": {"a": 12.041, "b": 6.928, "c": 7.88, "beta": 92.55}, "sites": [["Zn", "4c", 0.25, 0.25, 0], ["Pu", "4e", 0, 0.018, 0.25], ["O", "4e", 0, 0.375, 0.25], ["O", "8f", 0.1785, 0.4831, 0.5707], ["H", "8f", 0.0567, 0.4528, 0.1987], ["H", "8f", 0.1434, 0.3823, 0.5013], ["H", "8f", 0.2291, 0.4171, 0.6526], ["F", "8f", 0.0691, 0.1331, 0.5087], ["F", "8f", 0.1204, 0.2098, 0.8377], ["F", "8f", 0.1711, 0.1441, 0.2014]], "relaxed_in": "r²SCAN", "starting_structure": "a calculated one from the Open Quantum Materials Database"}, "values": {"refractive_index_at_long_wavelengths": 1.56, "electronic_permittivity": 2.44, "refractive_index_at_589_nm": 1.58, "refractive_index_at_589_nm_by_polarisation": {"at 3° from b": 1.56, "at 29° from c": 1.57, "at 31° from a": 1.6}, "birefringence_at_long_wavelengths": 0.039, "birefringence_at_589_nm": 0.042, "abbe_number": 48, "onset_of_direct_absorption_at_1_per_μm_eV": 4.02, "onset_above_band_gap_eV": 0.05, "onset_of_direct_absorption_at_10_per_μm_eV": 5.22, "direct_absorption_at_589_nm_per_μm": 0, "efficiency_of_an_ideal_solar_cell_0.5_μm_thick_by_direct_absorption_percent": 0.0}, "ground_state": {"method": "r²SCAN", "program": "dft", "energy_above_hull_meV_per_atom": 0, "magnetic_order": "ferromagnetic", "kind_of_order_is_decided_in_this_method": false}, "notes_on_the_results": {"notes": ["Every transition is moved up by 2.10 eV, which makes the least direct gap 3.98 eV, as in HSE06. That is also its band gap, to within 0.02 eV.", "The transition across r²SCAN's least direct gap, at a point near k = (0.88, 0.01, −0.13), is forbidden or nearly so: its Kane energy 2|p|²/m is under 0.01 eV. No transition at that point up to 3.0 eV higher has a mean Kane energy of 1 eV.", "Some polarisation reaches 1 per μm at 4.00 eV, and at 4.10 eV all of them do, a spread of 0.09 eV. The first polarisation lies at 37° from c and the last at 26° from b, 84° apart.", "Up to 11 eV, the mean ε₂, smoothed by 0.1 eV, has 5 peaks, of which the lowest in energy and the most prominent are 0.22 at 4.2 eV, 0.56 at 5.2 eV, 0.85 at 6.1 eV and 0.85 at 7.0 eV.", "The shift exceeds the gap that it corrects, so the strength of the absorption near the edge is uncertain. Where that absorption is strong, the index is uncertain too, even at long wavelengths. In a magnet one shift for all transitions is crude, and those within an ion's own shell, which colour many such crystals, are missing. Its magnetic order, with its orbitals, has less symmetry than the given structure, and so adds to any difference between polarisations. Domains, or warmth, would average that part out. With Pu, spin–orbit coupling could lower the edge by anything from almost nothing to about 1.2 eV, and no value from this spectrum is corrected for that. If p, d or f levels of Pu form a band edge, spin–orbit coupling mixes them, which can brighten a weak or forbidden transition, though not one that parity forbids, and can shrink the spread between polarisations. r²SCAN misplaces the f levels of Pu, so the transitions from or to them are unreliable.", "The remaining notes are on the crystal's structure and ground state.", "The ground state's moments on plutonium are the spins alone, without the orbital moments that spin–orbit coupling brings. The real moments on plutonium, and their order, may be quite different, or they may vanish.", "The magnetic order is undecided, since the lowest states are too close to rank with confidence.", "A distortion to a lower symmetry strains the crystal by up to 0.7% and shifts atoms by up to 0.07 Å, which is averaged out in the structure that is given."]}, "run_times": {"this_property": ["HSE06 single point with band energies, 2 runs (34 atoms, 3×3×3 k-mesh, bands at 9 k-points, spin-polarised): 12 to 20 min each on 16 vCPUs (Intel Xeon).", "PBEsol+U single point, 2 runs (34 atoms, 12 k-points, spin-polarised): 45 to 90 s each on 4 vCPUs (Intel Xeon).", "PBEsol+U search for the lowest filling of the orbitals (34 atoms, 12 k-points, spin-polarised, light settings): 4.3 min on 4 vCPUs (Intel Xeon).", "r²SCAN single point with independent-particle optics, 2 runs (34 atoms, 144 k-points, spin-polarised): 5.1 min (1 k-point for the optics, 69 empty bands) and 18 min (105 empty bands, k·p interpolation between the k-points) on 16 vCPUs (Intel Xeon).", "Together these used 15 vCPU-hours."]}}